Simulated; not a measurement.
{"formula": "CsMn4Cl9", "space_group": "I4_1/a", "property": "magnetic ground state among collinear orders", "method": {"name": "r²SCAN+U+rVV10 (U = 1.7 eV on Mn)", "program": "dft", "known_error": "On oxides and halides with a U in our tests, it told rightly whether a magnet has a net moment or is an antiferromagnet in 158 of 184, missed measured ordered moments by 0.3 μB on average, and gave an order to 10 of 11 that really have none. Its competing phases and elements may have used one too. Put on one zero, their energies agreed within 0.13 meV per atom in nine of ten, but about one magnetic run in fifty ended in another state."}, "notes": ["The moments are spins alone, and a site's is that within a sphere whose radius is about 0.4 of its atom's shortest bond.", "In our tests on five chlorides and bromides, the gap in r²SCAN with a U was up to 1.5 eV too narrow."], "caution": "Some of these results are doubtful; see the notes after them.", "structure": {"origin_choice": 2, "cell": {"a": 11.589, "c": 10.295}, "sites": [["Cs", "4a", 0, 0.25, 0.125], ["Mn", "16f", 0.1039, 0.0431, 0.6319], ["Cl", "4b", 0, 0.25, 0.625], ["Cl", "16f", 0.0971, 0.0428, 0.3808], ["Cl", "16f", 0.1022, 0.051, 0.8706]], "relaxed_in": "r²SCAN+U+rVV10 (U = 1.7 eV on Mn)", "starting_structure": "a calculated one from the Materials Project"}, "values": {"magnetic_order": "antiferromagnetic", "kind_of_order_is_decided_in_this_method": true, "net_moment_μB_per_formula_unit": 0.0, "site_moments_μB": {"Mn": [4.44, -4.44]}, "list_of_orders": [{"order": "the ground state's order (spins opposed in all of the Mn–Mn pairs at 3.59 Å, half at 3.77 Å and all at 5.37 Å)", "energy_meV_per_magnetic_atom": -7.3}, {"order": "spins opposed in half of the Mn–Mn pairs at 3.59 Å, none at 3.77 Å and all at 5.37 Å", "energy_meV_per_magnetic_atom": -6.9}, {"order": "spins opposed in half of the Mn–Mn pairs at 3.59 Å, half at 3.77 Å and all at 5.37 Å", "energy_meV_per_magnetic_atom": -6.2}, {"order": "spins opposed in half of the Mn–Mn pairs at 3.59 Å, all at 3.77 Å and all at 5.37 Å", "energy_meV_per_magnetic_atom": -5.5}, {"order": "parallel spins", "energy_meV_per_magnetic_atom": 0}]}, "ground_state": {"method": "r²SCAN+U+rVV10", "program": "dft", "energy_above_hull_meV_per_atom": 0}, "notes_on_the_results": {"notes": ["By their coarse meshes of k-points, the list's energies can be several meV off.", "Spins are opposed in all of the Mn–Mn pairs at 3.59 Å and in half at 3.77 Å. The pairs that Cl bridges at over 140° are Mn–Cl–Mn at 5.37 Å (177°), all opposed.", "This is the lowest state found from 25 collinear starts. The list's distances and energies, per Mn, are from rougher runs with fewer k-points, on the structure relaxed from parallel spins. With the full k-points, and relaxed only where that promised a gain, this state lies 7.3 meV per Mn below parallel spins. Relaxing this order promised next to no gain, so its structure is the one to which the parallel start relaxed. The list leaves out further states, from −5.2 up."]}}